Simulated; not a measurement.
{"formula": "LaCrO4F", "space_group": "C2/m", "property": "relaxed structure and formation energy", "method": {"name": "r²SCAN", "program": "dft", "known_error": "On oxides and halides in our tests, it missed measured formation enthalpies by 0.07 eV per atom and volumes by 1% on average. Its competing phases and elements may have used one too. Put on one zero, their energies agreed within 0.13 meV per atom in nine of ten, but about one magnetic run in fifty ended in another state."}, "notes": ["A learned potential took the relaxation's first steps, and DFT finished it. No distortion of lower symmetry was looked for, except any that an order of spins or orbitals brings, so the crystal may be unstable against one.", "The hull is built from a list of measured and predicted phases of these elements, in the same method. Most of those were relaxed by a learned potential and then loosely by DFT, which in a few left the potential's cell as it was.", "In our tests the cohesive energies of 22 transition metals missed by 0.4 eV per atom on average, and a compound carries its elements' errors in proportion.", "A label such as O1 counts that element's sites, in the structure's order.", "Our list of phases has no other structure of this formula, so none was compared.", "In a chromate or an alkali metal's vanadate, the gap in r²SCAN can be too wide, as four were by 15 to 23% in our tests."], "structure": {"cell": {"a": 9.656, "b": 7.538, "c": 6.864, "beta": 105.72}, "sites": [["La", "4i", 0.2074, 0, 0.1159], ["Cr", "4i", 0.3517, 0, 0.7281], ["O", "4i", 0.2624, 0, 0.4926], ["O", "4i", 0.4778, 0, 0.2511], ["O", "8j", 0.1924, 0.3269, 0.1502], ["F", "4i", 0.0183, 0, 0.8203]], "relaxed_in": "r²SCAN", "before_relaxation": {"source": "a calculated one from the Alexandria database", "space_group": "C2/m", "cell": {"a": 9.729, "b": 7.587, "c": 6.932, "beta": 105.86}, "sites": [["La", "4i", 0.2069, 0, 0.1145], ["Cr", "4i", 0.3508, 0, 0.7273], ["O", "4i", 0.2631, 0, 0.4889], ["O", "4i", 0.4765, 0, 0.2476], ["O", "8j", 0.195, 0.3256, 0.1516], ["F", "4i", 0.017, 0, 0.8215]]}}, "values": {"formation_energy_eV_per_atom": -2.867, "energy_above_hull_meV_per_atom": 11, "cohesive_energy_eV_per_atom": 5.68, "band_gap_eV": 2.81, "gap_is_direct": false, "least_direct_gap_eV": 2.98, "density_g_per_cm3": 3.78, "volume_Å3_per_atom": 17.17, "magnetic_order": "none", "dimensions_of_bonding": 3, "is_polar": false, "nearest_neighbours_Å": {"Cr–O": 1.61, "La–F": 2.33}, "neighbours": {"La": "2 F at 2.33 and 2.34 Å and 6 O at 2.48 to 2.63 Å [distorted LaF₂O₆ triangular dodecahedron]", "Cr": "4 O (2 at 1.61 and 2 at 1.66 Å) [CrO₄ tetrahedron, angles 103 to 111°]", "O1": "1 Cr at 1.61 Å and 1 La at 2.49 Å", "O2": "1 Cr at 1.61 Å and 1 La at 2.52 Å", "O3": "1 Cr at 1.66 Å and 2 La at 2.48 and 2.63 Å", "F": "2 La at 2.33 and 2.34 Å (113° apart)"}, "shortest_distances_of_other_pairs_Å": {"La–Cr": 3.32, "La–La": 3.89}, "lowest_mixture_of_other_formulas": [{"formula": "La2Cr3O12", "space_group": "Fddd", "share_of_atoms": 0.809, "formation_energy_eV_per_atom": -2.494, "structure_is_by_analogy": true}, {"formula": "LaF3", "space_group": "P-3c1", "share_of_atoms": 0.191, "formation_energy_eV_per_atom": -4.508, "structure_is_from": "the Materials Project"}], "energy_above_that_mixture_meV_per_atom": 11}, "notes_on_the_results": {"notes": ["Through its 6 O and 2 F, La shares edges with 3 La and 1 Cr, and corners with 4 Cr. Through its 4 O, Cr shares an edge with 1 La, and corners with 4 La.", "The formation energy is relative to double hcp La, antiferromagnetic bcc Cr, O₂ molecules and F₂ molecules.", "No moments survive from a start with parallel spins.", "The band gap is indirect, from Γ to the zone-boundary point k = (0, 0, 0.5). The least direct gap lies at a point near k = (0.02, 0, 0.28). Here k is in the reciprocal axes of the conventional cell."]}, "run_times": {"relaxation_and_ground_state": ["The learned potential PET-OMat, first guess at the structure, which DFT may not use (14 atoms): 11 s on 4 vCPUs (AMD EPYC).", "r²SCAN single point (14 atoms, 45 k-points, spin-polarised): 15 s on 4 vCPUs (AMD EPYC).", "r²SCAN single point (14 atoms, 180 k-points): 11 s on 16 vCPUs (AMD EPYC).", "r²SCAN relaxation (14 atoms, 45 k-points, 6 steps): 8 s on 16 vCPUs (AMD EPYC).", "r²SCAN single point with band energies (14 atoms, 45 k-points, bands at 106 k-points): 10 s on 16 vCPUs (AMD EPYC).", "r²SCAN single point with band energies, 2 runs (14 atoms, 45 k-points): 13 s (bands at 39 k-points) and 13 s (bands at 25 k-points) on 4 vCPUs (AMD EPYC).", "Together these used 11 vCPU-minutes."]}}